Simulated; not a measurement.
{"formula": "Y3ZrNi8", "space_group": "R3m", "property": "plasma frequency and Fermi velocity", "method": {"name": "r²SCAN", "program": "The DFT code and BoltzTraP2 26.3.1", "known_error": "In our tests on 28 metals, its plasma frequencies missed the measured ones by 13% in the median and were mostly too high, most of all in the magnets Fe and FeSn, at 1.7 and 2.6 times the measured."}, "notes": ["BoltzTraP2 interpolated the bands from 826 irreducible k-points. The sums over the Fermi surface are at 300 K, without spin–orbit coupling. The plasma frequency is Drude's, unscreened. All electrons are taken to have one mean free path λ, which isn't calculated. Correlations that make electrons heavier are left out."], "values": {"plasma_frequency_eV": 2.77, "rms_fermi_velocity_1e5_m_per_s": 2.86, "resistivity_times_mean_free_path_1e-16_ohm_m2": 19.3, "lowest_plasma_frequency_eV": 2.45, "highest_plasma_frequency_eV": 2.91, "resistivity_times_mean_free_path_along_best_axis_1e-16_ohm_m2": 17.6, "resistivity_times_mean_free_path_along_worst_axis_1e-16_ohm_m2": 23.9}, "structure": {"cell": {"a": 4.995, "c": 24.504}, "sites": [["Y", "3a", 0, 0, 0], ["Y", "3a", 0, 0, 0.1256], ["Y", "3a", 0, 0, 0.5009], ["Zr", "3a", 0, 0, 0.6249], ["Ni", "3a", 0, 0, 0.3128], ["Ni", "3a", 0, 0, 0.8127], ["Ni", "9b", 0.1656, 0.8344, 0.8982], ["Ni", "9b", 0.1681, 0.8319, 0.3942]], "relaxed_in": "r²SCAN", "starting_structure": "a calculated one from the Alexandria database"}, "ground_state": {"method": "r²SCAN", "program": "dft", "energy_above_hull_meV_per_atom": 38, "magnetic_order": "none"}, "notes_on_the_results": {"notes": ["The plasma frequency is 2.91 eV in the ab plane and 2.45 along c, with a root mean square of 2.77. On their own k-mesh, these sums have 0.53 states per eV and atom at the Fermi level.", "The resistivity times λ is 17.6 × 10⁻¹⁶ Ω m² in the ab plane and 23.9 along c, with a harmonic mean of 19.3."]}, "run_times": {"this_property": ["r²SCAN single point with band energies (12 atoms, 256 k-points, bands at 58 k-points): 28 s on 4 vCPUs (AMD EPYC).", "r²SCAN single point with band energies, 6 runs (12 atoms, 256 k-points): from 17 s (bands at 132 k-points) to 37 s (bands at 826 k-points) on 16 vCPUs (AMD EPYC), summing to 2.8 min.", "BoltzTraP2, band interpolation and Boltzmann transport, 4 runs (12 atoms, 10 bands): from 4 s (58 irreducible k-points) to 10 s (826 irreducible k-points) on 4 vCPUs (AMD EPYC), summing to 26 s.", "Together these used 48 vCPU-minutes."]}}